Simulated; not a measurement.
{"formula": "CaRu2O6", "space_group": "P-31m", "property": "band gap and magnetic moments under pressure", "method": {"name": "r²SCAN, from cells of slightly less and more volume with the shape and atoms relaxed, at 0 K", "program": "dft", "known_error": "In our tests of r²SCAN on nine mostly stiff crystals without moments, the gap's dE/d ln V was on average 1.0 eV from the measured one and its dE/dP 7 meV per GPa, though a soft crystal's error per GPa can be many times that, and those tests say nothing of a magnet's slopes."}, "notes": ["The remaining notes are on the crystal's structure and ground state.", "r²SCAN can choose the wrong magnetic order, or give one to a crystal that really has none."], "caution": "Some of these results are doubtful; see the notes after them.", "structure": {"cell": {"a": 5.176, "c": 4.905}, "sites": [["Ca", "1a", 0, 0, 0], ["Ru", "2d", "1/3", "2/3", 0.5], ["O", "6k", 0.3714, 0, 0.2868]], "relaxed_in": "r²SCAN", "starting_structure": "a calculated one from the Alexandria database"}, "values": {"gap_slope_with_pressure_meV_per_GPa": -8.3, "gap_slope_with_log_volume_eV": 0.81, "least_direct_gap_slope_with_log_volume_eV": 0.62, "log_moment_slope_with_log_volume": 0.26, "hydrostatic_bulk_modulus_GPa": 97.9}, "ground_state": {"method": "r²SCAN", "program": "dft", "energy_above_hull_meV_per_atom": 0, "band_gap_eV": 1.1, "magnetic_order": "antiferromagnetic"}, "notes_on_the_results": {"notes": ["With 2% less and more volume (steps of 0.02 in ln V), and the shape and atoms relaxed, in the same magnetic order, the pressure changes by +2.05 and −1.87 GPa, which is a bulk modulus of 97.9 GPa. Each 1% of volume changes a by 0.12% and c by 0.77%.", "The r²SCAN gap changes by −18 meV when squeezed and by +15 meV when stretched, so dE/d ln V is 0.81 eV and dE/dP is −8.3 meV per GPa.", "The least direct gap changes by −14 meV when squeezed and by +11 meV when stretched, so its dE/d ln V is 0.62 eV and its dE/dP is −6.3 meV per GPa.", "The integral of the spin density's size, which is 0.48 μB per atom, changes by −0.54% when squeezed and by +0.51% when stretched, so d ln m/d ln V is 0.26.", "A slope of under 1 eV in the volume is within the method's error, so even its sign is unsure.", "The remaining notes are on the crystal's structure and ground state.", "Without a U, the gap in r²SCAN of a compound with moments on an open d shell can be several times too narrow.", "The ground state leaves out spin–orbit coupling, which is strong on Ru, and can change or remove the moments, and with them the order and any gap."]}, "run_times": {"this_property": ["r²SCAN relaxation in a fixed cell, 5 runs (18 atoms, 196 k-points, spin-polarised): from 10 s (1 step) to 33 s (3 steps) on 16 vCPUs, summing to 1.9 min.", "r²SCAN single point with band energies, 3 runs (18 atoms, 196 k-points, bands at 31 k-points, spin-polarised): 12 to 19 s each on 16 vCPUs, summing to 45 s.", "Together these used 42 vCPU-minutes."]}}